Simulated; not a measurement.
{"molecule": "CoCp", "what": "How (cyclopentadienyl)cobalt ionises, takes up an electron and breaks into ions, in the gas", "formula": "C5H5Co", "ligands": {"Cp": "cyclopentadienyl"}, "about": "Each species is calculated as one molecule in vacuum, in its lowest form found. Molecules are chosen to fill series, and some have never been made.", "series": ["The ions of MCp, in the gas", "The ions of CoX, in the gas", "The ions of CoCp(C2H4)ₙ, in the gas", "The ions of CoCp(CO)ₙ, in the gas", "Ions by the loss of Cp from MCp, in the gas", "Ions by the loss of X from CoX, in the gas", "Ions by the loss of Cp from CoCp(C2H4)ₙ, in the gas", "Ions by the loss of Cp from CoCp(CO)ₙ, in the gas"], "method": {"program": "PySCF 2.15.1, with density fitting. Our own code converges most of its orbitals, by direct minimisation, moves the atoms, and does some of its sums in a faster order.", "structures": "Relaxed in ωB97X-D3(BJ) and def2-TZVP (def2-SVP on C and H past 12 atoms), with core potentials beyond Kr, and with diffuse s and p functions for an anion. Differences of its forces gave the harmonic vibrations. Hirshfeld's charges and spins rest on spherical, spin-restricted Hartree–Fock atoms in their ground configurations, with fractional fillings.", "search": "A neutral's shapes, conformers and spins were searched with the learned potential OrbMol-v2, and then with DFT. Each ion was relaxed in its likely spins, first in def2-SVP, from the neutral's structure, from forms that the potential proposed and, with up to 8 atoms, from stretched and bent ones. It's the lowest form that any start reached, even if its bonds changed. Other isomers weren't searched for, and may lie lower.", "energies": "Differences of single points on those structures, with all electrons and scalar relativity (X2C), in x2c-TZVPPall with diffuse s, p and d functions (on H, x2c-TZVPall with a diffuse s). Each electronic state is the lowest found in ωB97X-D3(BJ), and the other methods start from it. Open shells are unrestricted, and so is a singlet where that was found to lower it. The main method is ωB97M-V, whose VV10 term is added after convergence, and B2GP-PLYP is a double hybrid. Each species has the spin that is lowest in ωB97M-V, unless all three other functionals put another lower. PBE0, and r²SCAN more so, tend to spread a hole or an extra electron too widely, which makes such ions too stable. An anion counts only if it holds its electron, in ωB97M-V and at its own structure, since the energy of one that doesn't depends on the basis.", "CCSD(T)": "On BHandHLYP's determinant of the same state, in x2c-QZVPPall with diffuse s to f functions (on H, x2c-TZVPPall with diffuse s and p). The empty orbitals are cut to the natural ones with fillings over about 10⁻⁴, and MP2 adds the rest. The valence is correlated, with the outer core of groups 1 to 12 and the filled d shell of groups 13 and 14. It isn't extrapolated to a complete basis.", "shared_terms": "Every method's value includes the same spin–orbit shift, from two-component X2C with Boettger's screening, in a split-valence basis, with 30% exact and 70% non-collinear Slater exchange, whose spin part is scaled where a transition metal's spin would otherwise change. In tests that scaling itself lowered a state by up to 0.14 eV (2% of an ionisation energy), and which states had it isn't recorded. The shift can also miss much of a degenerate level's lowering, which matters most in small radicals of heavy metals. Adiabatic values and thresholds are for 0 K, with the same unscaled zero-point energies. Vertical ones have none. An affinity is positive where the anion lies below the neutral.", "neutrals_whose_search_was_refined_in_PBE0-D3(BJ)_in_dft": ["CoCp", "Cp"]}, "checks_against_measurements": ["On 24 measured vertical ionisation energies of transition metals' compounds (d⁰ and d¹⁰ halides and oxides, metallocenes and two carbonyls), ωB97M-V is off by a mean of 0.22 eV (2.3%), which passes the limit of 5% that was set beforehand, as do its trends. Its mean signed error is -0.7%, and its largest is 0.64 eV. Its differences between related molecules are 32% off, and 27 of the 30 that are clearly not zero have the right sign. The other methods' mean errors are PBE0-D3(BJ) 3.5% on 24, r²SCAN-D4 4.2% on 24, B2GP-PLYP-D3(BJ) 4.2% on 24, CCSD(T) 1.6% on 16.", "On 23 measured adiabatic ionisation energies of transition metals' compounds (small oxides, carbonyls, Cp compounds and three monofluorides), ωB97M-V is off by a mean of 0.22 eV (2.9%), which passes the limit of 5% that was set beforehand, as do its trends. Its mean signed error is -1.8%, and its largest is 0.68 eV. Its differences between related molecules are 16% off, and 37 of the 38 that are clearly not zero have the right sign. The other methods' mean errors are PBE0-D3(BJ) 2.4% on 23, r²SCAN-D4 2.7% on 23, B2GP-PLYP-D3(BJ) 7.1% on 23, CCSD(T) 1.7% on 14.", "On 36 measured adiabatic electron affinities of transition metals' compounds (mostly oxides and carbonyls, with only two halides), ωB97M-V is off by a mean of 0.20 eV (9.8%), which passes the limit of 12% that was set beforehand, as do its trends. It had no case like this one, so this counts as unchecked.", "On 14 measured vertical detachment energies (two thirds of them of metal halides' closed-shell anions), ωB97M-V is off by a mean of 0.13 eV (2.7%), but that is too few to judge. It gave no value for 1 more. Its mean signed error is -2.0%, and its largest is 0.22 eV. Its differences between related molecules are 17% off, and 5 of the 5 that are clearly not zero have the right sign. The other methods' mean errors are PBE0-D3(BJ) 11.1% on 14, r²SCAN-D4 15.0% on 14, B2GP-PLYP-D3(BJ) 5.4% on 14, CCSD(T) 1.2% on 14.", "On 16 measured thresholds of dissociative ionisation (of halomethanes, three hydrides and three carbonyls), ωB97M-V is off by a mean of 0.25 eV (2.1%), which passes the limit of 3% that was set beforehand, as do its trends. It had no case like this one, so this counts as unchecked.", "Vertical affinities and the other thresholds have no check of their own."], "check_of_the_search": "120 of these molecules, of up to 25 atoms, were drawn at random and calculated again from other starts, with twice the search. Of 63 main-group ones, 59 kept their ionisation energies and adiabatic affinity within 0.05 eV (about 0.5% of an ionisation energy), and in 1 a value changed by over 0.2 eV or only one search found the ion. Of 57 with a transition metal, 54 kept their ionisation energies and adiabatic affinity within 0.05 eV (about 0.5% of an ionisation energy), and in none a value changed by over 0.2 eV or only one search found the ion.", "check_in_a_second_code": "Psi4 1.11 repeated ωB97M-V's single points for 56 small molecules drawn at random, from its own first guess and with no search for the electronic state. Of 99 adiabatic ionisation energies and affinities, 88 agree within 0.02 eV (about 0.2% of an ionisation energy, or 1% of an affinity), and 9 differ by over 0.1 eV. In 8 of those Psi4's total energies are the higher, as they would be if it stopped in a higher state. The median difference is 0.3 meV. ", "doubts": ["Some of these results are doubtful; see the notes after them."], "ionisation": {"vertical_ionisation_energy": {"eV": {"ωB97M-V": 6.71, "PBE0-D3(BJ)": 6.61, "r²SCAN-D4": 6.69, "B2GP-PLYP-D3(BJ)": 7.03, "CCSD(T)": 6.82}, "agreement": "They agree on its sign, and span 0.42 eV (6% of ωB97M-V's).", "of_which_eV": {"spin–orbit": -0.01}}, "adiabatic_ionisation_energy": {"eV": {"ωB97M-V": 6.74, "PBE0-D3(BJ)": 6.64, "r²SCAN-D4": 6.72, "B2GP-PLYP-D3(BJ)": 7.06, "CCSD(T)": 6.86}, "agreement": "They agree on its sign, and span 0.42 eV (6% of ωB97M-V's).", "of_which_eV": {"zero-point": 0.05, "spin–orbit": 0.0}}, "the_ion's_relaxation_from_the_neutral's_structure_in_ωB97M-V_eV": -0.03, "the_orbital_that_is_emptied_in_ωB97M-V": {"percent_on": {"Co 3d": 92, "C 2p": 6}, "rms_radius_Å": 1.0, "without_that_electron_it_is_a": "quartet"}}, "attachment": {"vertical_electron_affinity": {"eV": {"ωB97M-V": 0.55, "PBE0-D3(BJ)": 0.74, "r²SCAN-D4": 0.95, "B2GP-PLYP-D3(BJ)": 0.76, "CCSD(T)": 0.82}, "agreement": "They agree on its sign, and span 0.40 eV (73% of ωB97M-V's).", "of_which_eV": {"spin–orbit": 0.0}}, "adiabatic_electron_affinity": {"eV": {"ωB97M-V": 0.65, "PBE0-D3(BJ)": 0.8, "r²SCAN-D4": 1.0, "B2GP-PLYP-D3(BJ)": 0.78, "CCSD(T)": 0.79}, "agreement": "They agree on its sign, and span 0.35 eV (54% of ωB97M-V's).", "of_which_eV": {"zero-point": 0.06, "spin–orbit": 0.0}}, "anion's_vertical_detachment_energy": {"eV": {"ωB97M-V": 0.64, "PBE0-D3(BJ)": 0.83, "r²SCAN-D4": 1.06, "B2GP-PLYP-D3(BJ)": 0.79, "CCSD(T)": 0.92}, "agreement": "They agree on its sign, and span 0.42 eV (66% of ωB97M-V's).", "of_which_eV": {"spin–orbit": -0.02}}, "the_ion's_relaxation_from_the_neutral's_structure_in_ωB97M-V_eV": -0.04, "the_extra_electron's_orbital_in_the_relaxed_anion_in_ωB97M-V": {"percent_on": {"Co 4s": 72, "beyond the free atoms' filled and partly filled shells": 25}, "rms_radius_Å": 2.4, "without_that_electron_it_is_a": "triplet"}}, "breaking": {"a_threshold_is": "The least energy that an electron has to bring, for two parts at rest in their lowest forms. An ion can appear later than that, since no barrier or rate of breaking is calculated, and attachment happens only at the molecule's resonances, which aren't calculated either. A negative threshold means that the step gives out energy. To break a bond into neutrals or an ion pair, an electron usually has to excite the molecule first, which can take several eV more than the energy given. Only the breaks that are listed were calculated, and another, such as one within a ligand or the loss of H2 or HX, may need less.", "breaks": [{"parts": [{"species": "Co", "name": "cobalt atom", "spins": {"Co": "quartet", "Co⁺": "triplet", "Co⁻": "triplet"}, "in_ωB97M-V_eV": {"adiabatic ionisation energy": 7.25, "adiabatic electron affinity": 1.0}}, {"species": "Cp", "name": "cyclopentadienyl radical", "spins": {"Cp": "doublet", "Cp⁺": "triplet", "Cp⁻": "singlet"}, "in_ωB97M-V_eV": {"adiabatic ionisation energy": 8.32, "adiabatic electron affinity": 1.78}}], "thresholds": [{"bond dissociation energy at 0 K": "CoCp → Co + Cp", "eV": {"ωB97M-V": 3.07, "PBE0-D3(BJ)": 2.83, "r²SCAN-D4": 2.87, "B2GP-PLYP-D3(BJ)": 2.99, "CCSD(T)": 3.48}, "agreement": "They agree on its sign, and span 0.65 eV (21% of ωB97M-V's).", "of_which_eV": {"zero-point": -0.1, "spin–orbit": -0.01}}, {"dissociative ionisation": "e⁻ + CoCp → Co⁺ + Cp + 2 e⁻", "eV": {"ωB97M-V": 10.33, "PBE0-D3(BJ)": 10.45, "r²SCAN-D4": 10.84, "B2GP-PLYP-D3(BJ)": 10.41, "CCSD(T)": 10.88}, "agreement": "They agree on its sign, and span 0.55 eV (5% of ωB97M-V's).", "of_which_eV": {"zero-point": -0.1, "spin–orbit": -0.06}, "dissociation_energy_of_CoCp⁺_into_these_in_ωB97M-V_eV": 3.59}, {"dissociative ionisation": "e⁻ + CoCp → Co + Cp⁺ + 2 e⁻", "eV": {"ωB97M-V": 11.39, "PBE0-D3(BJ)": 11.07, "r²SCAN-D4": 11.06, "B2GP-PLYP-D3(BJ)": 11.17, "CCSD(T)": 11.87}, "agreement": "They agree on its sign, and span 0.81 eV (7% of ωB97M-V's).", "of_which_eV": {"zero-point": -0.02, "spin–orbit": -0.01}, "dissociation_energy_of_CoCp⁺_into_these_in_ωB97M-V_eV": 4.66}, {"dissociative attachment": "e⁻ + CoCp → Co⁻ + Cp", "eV": {"ωB97M-V": 2.08, "PBE0-D3(BJ)": 1.96, "r²SCAN-D4": 1.96, "B2GP-PLYP-D3(BJ)": 2.12, "CCSD(T)": 2.42}, "agreement": "They agree on its sign, and span 0.46 eV (22% of ωB97M-V's).", "of_which_eV": {"zero-point": -0.1, "spin–orbit": 0.0}, "dissociation_energy_of_CoCp⁻_into_these_in_ωB97M-V_eV": 2.73}, {"dissociative attachment": "e⁻ + CoCp → Co + Cp⁻", "eV": {"ωB97M-V": 1.29, "PBE0-D3(BJ)": 1.1, "r²SCAN-D4": 1.18, "B2GP-PLYP-D3(BJ)": 1.15, "CCSD(T)": 1.67}, "agreement": "They agree on its sign, and span 0.57 eV (44% of ωB97M-V's).", "of_which_eV": {"zero-point": -0.09, "spin–orbit": -0.01}, "dissociation_energy_of_CoCp⁻_into_these_in_ωB97M-V_eV": 1.94}, {"ion pair": "e⁻ + CoCp → Co⁺ + Cp⁻ + e⁻", "eV": {"ωB97M-V": 8.54, "PBE0-D3(BJ)": 8.72, "r²SCAN-D4": 9.16, "B2GP-PLYP-D3(BJ)": 8.57, "CCSD(T)": 9.06}, "agreement": "They agree on its sign, and span 0.62 eV (7% of ωB97M-V's).", "of_which_eV": {"zero-point": -0.09, "spin–orbit": -0.06}}]}], "notes": ["In ωB97M-V the lowest dissociative ionisation here is e⁻ + CoCp → Co⁺ + Cp + 2 e⁻, at 10.33 eV. It's the lowest in the other methods too.", "In ωB97M-V the lowest dissociative attachment here is e⁻ + CoCp → Co + Cp⁻, at 1.29 eV. It's the lowest in the other methods too."]}, "structures": [{"species": "CoCp", "spin": "triplet", "⟨S²⟩_in_ωB97M-V": 2.02, "spins_relaxed": ["singlet", "triplet", "quintet"], "in_ωB97X-D3(BJ)": {"parts": [{"part": "Co", "count": 1, "Hirshfeld_charge_e": 0.28, "Hirshfeld_spin": 1.88}, {"part": "Cp", "count": 1, "distances_Å": {"Co–C": [2.115, 2.116, 2.116, 2.118, 2.118]}, "Hirshfeld_charge_e": -0.28, "Hirshfeld_spin": 0.12}], "zero_point_energy_eV": 2.233, "atoms_Å": "Co 0.000 0.000 0.000; C -0.438 -0.096 -2.068; C 0.971 0.041 -1.882; C 1.202 1.267 -1.192; C -0.058 1.890 -0.953; C -1.073 1.044 -1.496; H -0.935 -0.906 -2.583; H 1.730 -0.640 -2.240; H 2.168 1.670 -0.922; H -0.214 2.852 -0.487; H -2.134 1.249 -1.503"}}, {"species": "CoCp⁺", "spin": "quartet", "⟨S²⟩_in_ωB97M-V": 3.76, "spins_relaxed": ["doublet", "quartet", "sextet"], "electronic_energies_of_other_low_spins_over_this_one_eV": {"doublet": {"ωB97M-V": 0.51, "PBE0-D3(BJ)": 0.54, "r²SCAN-D4": 0.28, "B2GP-PLYP-D3(BJ)": 0.59, "note": "This is a mixture of spins (⟨S²⟩ is 1.25 in ωB97M-V), so the pure doublet's gap may differ much."}}, "starts_relaxed": {"by the learned potential": 32, "by DFT": 5}, "in_ωB97X-D3(BJ)": {"parts": [{"part": "Co", "count": 1, "Hirshfeld_charge_e": 0.71, "Hirshfeld_spin": 2.53}, {"part": "Cp", "count": 1, "distances_Å": {"Co–C": [2.117, 2.127, 2.152, 2.17, 2.186]}, "Hirshfeld_charge_e": 0.29, "Hirshfeld_spin": 0.47}], "zero_point_energy_eV": 2.284, "atoms_Å": "Co 0.000 0.000 0.000; C -0.400 -0.181 -2.142; C 1.002 -0.089 -1.923; C 1.267 1.148 -1.266; C 0.021 1.822 -1.078; C -1.008 0.994 -1.620; H -0.915 -1.007 -2.612; H 1.738 -0.829 -2.205; H 2.241 1.519 -0.978; H -0.116 2.794 -0.627; H -2.065 1.224 -1.639"}}, {"species": "CoCp⁻", "spin": "quartet", "⟨S²⟩_in_ωB97M-V": 3.77, "spins_relaxed": ["doublet", "quartet"], "electronic_energies_of_other_low_spins_over_this_one_eV": {"doublet": {"ωB97M-V": 0.15, "PBE0-D3(BJ)": 0.27, "r²SCAN-D4": 0.35, "B2GP-PLYP-D3(BJ)": 0.28, "note": "This is a mixture of spins (⟨S²⟩ is 1.77 in ωB97M-V), so the pure doublet's gap may differ much."}}, "starts_relaxed": {"by the learned potential": 18, "by DFT": 3}, "in_ωB97X-D3(BJ)": {"parts": [{"part": "Co", "count": 1, "Hirshfeld_charge_e": -0.38, "Hirshfeld_spin": 2.77}, {"part": "Cp", "count": 1, "distances_Å": {"Co–C": [2.199, 2.2, 2.203, 2.205, 2.205]}, "Hirshfeld_charge_e": -0.62, "Hirshfeld_spin": 0.23}], "zero_point_energy_eV": 2.175, "atoms_Å": "Co 0.000 0.000 0.000; C -0.415 -0.032 -2.160; C 0.988 0.103 -1.969; C 1.214 1.322 -1.272; C -0.043 1.943 -1.042; C -1.052 1.102 -1.591; H -0.912 -0.856 -2.654; H 1.747 -0.593 -2.297; H 2.176 1.709 -0.968; H -0.203 2.887 -0.541; H -2.116 1.293 -1.578"}}], "notes_on_the_results": {"doubts": ["ωB97M-V is 0.55 eV from CCSD(T) for e⁻ + CoCp → Co⁺ + Cp + 2 e⁻ (and over 0.35 eV for 4 more thresholds), so the main value is unsure.", "CCSD(T) is unsure, since its triples move it by 0.67 eV for e⁻ + CoCp → Co⁺ + Cp + 2 e⁻.", "CoCp⁻ keeps 1 imaginary mode, of up to 175i cm⁻¹, which pushing the atoms that way didn't remove."]}, "run_times": ["ωB97X-D3(BJ) relaxations of a neutral species, with its vibrations, and its single points in four functionals and with spin–orbit coupling, and its ions at that structure, its Hartree–Fock orbitals and its dipole in small fields, in PySCF (11 atoms): 3,875 s on 8 vCPUs (Intel Xeon).", "CCSD(T) in a quadruple-zeta basis, in PySCF, 6 runs (11 atoms): 1,539 to 3,947 s each on 16 vCPUs (AMD EPYC, Intel Xeon).", "search over the ions' shapes, conformers and spins, with the learned potential OrbMol-v2, 2 runs (10 to 11 atoms): 28 to 33 s each on 4 vCPUs (AMD EPYC).", "ωB97X-D3(BJ) relaxations of a cation, with its vibrations, and its single points in four functionals and with spin–orbit coupling, in PySCF (11 atoms): 2,150 s on 8 vCPUs (Intel Xeon).", "ωB97X-D3(BJ) relaxations of an anion, with its vibrations, and its single points in four functionals and with spin–orbit coupling, in PySCF (11 atoms): 4,052 s on 8 vCPUs (Intel Xeon).", "ωB97X-D3(BJ) relaxations of a neutral species, with its vibrations, and its single points in four functionals and with spin–orbit coupling, and its ions at that structure, its Hartree–Fock orbitals and its dipole in small fields, in PySCF, 2 runs (1 to 10 atoms): 77 to 519 s each on 4 vCPUs (AMD EPYC).", "CCSD(T) in a quadruple-zeta basis, in PySCF, 3 runs (1 atoms): 13 to 25 s each on 4 vCPUs (AMD EPYC).", "ωB97X-D3(BJ) relaxations of a cation, with its vibrations, and its single points in four functionals and with spin–orbit coupling, in PySCF, 2 runs (1 to 10 atoms): 26 to 537 s each on 4 vCPUs (AMD EPYC).", "ωB97X-D3(BJ) relaxations of an anion, with its vibrations, and its single points in four functionals and with spin–orbit coupling, in PySCF, 2 runs (1 to 10 atoms): 38 to 441 s each on 4 vCPUs (AMD EPYC).", "CCSD(T) in a quadruple-zeta basis, in PySCF, 3 runs (10 atoms): 145 to 487 s each on 8 vCPUs (AMD EPYC, Intel Xeon)."]}